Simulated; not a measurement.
{"formula": "MoNi2Si3", "space_group": "Pmc2_1", "property": "relaxed structure and formation energy", "method": {"name": "r²SCAN", "program": "dft", "known_error": "On alloys and other crystals with few anions or none in our tests, it missed measured formation enthalpies by 0.05 eV per atom and volumes by 1.5% on average. Its competing phases and elements may have used any of our builds. Put on one zero, their energies agreed within 0.13 meV per atom in nine of ten, but about one magnetic run in fifty ended in another state."}, "notes": ["A learned potential took the relaxation's first steps, and DFT finished it. No distortion of lower symmetry was looked for, except any that an order of spins or orbitals brings, so the crystal may be unstable against one.", "The hull is built from a list of measured and predicted phases of these elements, in the same method. Most of those were relaxed by a learned potential and then loosely by DFT, which in a few left the potential's cell as it was.", "In our tests the cohesive energies of 22 transition metals missed by 0.4 eV per atom on average, and a compound carries its elements' errors in proportion.", "The states at the Fermi level are averaged over about 0.1 eV.", "A label such as Ni1 counts that element's sites, in the structure's order.", "The formation energy is relative to bcc Mo, ferromagnetic fcc Ni and diamond Si.", "Our list of phases has no other structure of this formula, so none was compared."], "structure": {"cell": {"a": 3.414, "b": 8.656, "c": 5.189}, "sites": [["Mo", "2a", 0, 0.1045, 0], ["Ni", "2a", 0, 0.2274, 0.4981], ["Ni", "2b", 0.5, 0.462, 0.5223], ["Si", "2a", 0, 0.3903, 0.8398], ["Si", "2b", 0.5, 0.0864, 0.6515], ["Si", "2b", 0.5, 0.2856, 0.1955]], "relaxed_in": "r²SCAN", "before_relaxation": {"source": "a calculated one from the Alexandria database", "space_group": "Pmc2_1", "cell": {"a": 3.446, "b": 8.695, "c": 5.229}, "sites": [["Mo", "2a", 0, 0.1041, 0], ["Ni", "2a", 0, 0.2268, 0.4969], ["Ni", "2b", 0.5, 0.4613, 0.5241], ["Si", "2a", 0, 0.3905, 0.84], ["Si", "2b", 0.5, 0.0864, 0.6528], ["Si", "2b", 0.5, 0.2845, 0.196]]}}, "values": {"formation_energy_eV_per_atom": -0.451, "energy_above_hull_meV_per_atom": 49, "cohesive_energy_eV_per_atom": 5.27, "band_gap_eV": 0.0, "states_at_fermi_level_per_eV_per_atom": 0.21, "unenhanced_sommerfeld_coefficient_mJ_per_K2_per_mol_of_atoms": 0.49, "density_g_per_cm3": 6.44, "volume_Å3_per_atom": 12.78, "magnetic_order": "none", "dimensions_of_bonding": 3, "is_polar": true, "nearest_neighbours_Å": {"Ni–Si": 2.24, "Mo–Si": 2.49}, "neighbours": {"Mo": "7 Si at 2.49 to 2.61 Å, 3 Ni (1 at 2.80, 1 at 2.81 and 1 at 2.87 Å) and 2 Mo at 3.16 Å", "Ni1": "5 Si (2 at 2.24, 1 at 2.27 and 2 at 2.37 Å), 2 Ni at 2.66 Å and 3 Mo (1 at 2.80, 1 at 2.81 and 1 at 2.87 Å)", "Ni2": "6 Si at 2.28 to 2.45 Å and 4 Ni (2 at 2.66 and 2 at 2.68 Å)", "Si1": "5 Ni (1 at 2.27, 2 at 2.33 and 2 at 2.45 Å), 1 Mo at 2.61 Å and 2 Si at 2.67 Å", "Si2": "2 Ni at 2.24 Å (99° apart) and 4 Mo (2 at 2.49 and 2 at 2.50 Å)", "Si3": "4 Ni (1 at 2.28, 1 at 2.36 and 2 at 2.37 Å), 2 Mo at 2.53 Å and 2 Si at 2.67 Å"}, "lowest_mixture_of_other_formulas": [{"formula": "MoSi2", "space_group": "I4/mmm", "share_of_atoms": 0.5, "formation_energy_eV_per_atom": -0.471, "structure_is_from": "the Materials Project"}, {"formula": "Ni2Si", "space_group": "Pnma", "share_of_atoms": 0.5, "formation_energy_eV_per_atom": -0.529, "structure_is_from": "the Materials Project"}], "energy_above_that_mixture_meV_per_atom": 49}, "notes_on_the_results": {"notes": ["The relaxed crystal is itself among the listed phases, one built by analogy with a form of MoPt₂Si₃.", "No lower state came from starting with parallel or opposed spins.", "Its electrons could fill whole bands, but these overlap the next by at least 1.80 eV."]}, "run_times": {"relaxation_and_ground_state": ["The learned potential PET-OMat, first guess at the structure, which DFT may not use (12 atoms): 7 s on 4 vCPUs (AMD EPYC).", "r²SCAN single point, 8 runs (12 atoms): from 13 s (210 k-points, light settings) to 31 s (560 k-points) on 4 vCPUs (AMD EPYC), summing to 2.5 min.", "r²SCAN single point, 5 runs (spin-polarised, light settings): from 14 s (12 atoms, 210 k-points) to 27 s (24 atoms, 120 k-points) on 16 vCPUs (AMD EPYC), summing to 1.7 min.", "r²SCAN relaxation, 2 runs (12 atoms): 15 s (240 k-points, 6 steps) and 23 s (560 k-points, 4 steps) on 16 vCPUs.", "r²SCAN single point with band energies (12 atoms, 288 k-points, bands at 254 k-points): 15 s on 16 vCPUs (AMD EPYC).", "Together these used 52 vCPU-minutes."]}}